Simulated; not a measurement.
{"formula": "SrHfN2", "space_group": "P4/nmm", "property": "infrared spectrum", "method": {"name": "r²SCAN, from the harmonic vibrations at Γ and the Born charges", "program": "dft", "known_error": "In our tests of r²SCAN on 200 measured infrared and Raman lines of 41 crystals, half of the frequencies were within 1.6% and nine in ten within 7%, soft ones worst, but no intensity was compared with a measurement."}, "notes": ["By symmetry, the optical modes are 3A1g + B1g + 4Eg, seen in Raman spectra alone; and 3A2u + 3Eu, seen in infrared spectra alone.", "Only a few kinds of bond are examined in naming a mode's motion, so it may also stretch others.", "The lines are at their harmonic, transverse frequencies. Stability away from Γ wasn't calculated. Intensities are areas, averaged over directions and for a mole of the formula as it's written. A relative one has the largest as 100, and is null where symmetry forbids the line. Brackets give the direction of the field that is absorbed. Only the main shares of the kinetic energy are given.", "The values leave out spin–orbit coupling.", "The remaining notes are on the crystal's structure and ground state.", "The gap in r²SCAN is typically 20 to 30% too narrow, by our tests."], "structure": {"origin_choice": 2, "cell": {"a": 4.027, "c": 8.218}, "sites": [["Sr", "2c", 0.25, 0.25, 0.3574], ["Hf", "2c", 0.25, 0.25, 0.9072], ["N", "2a", 0.75, 0.25, 0], ["N", "2c", 0.25, 0.25, 0.6651]], "relaxed_in": "r²SCAN", "starting_structure": "a calculated one from the Open Quantum Materials Database"}, "values": {"infrared_active_lines": 6, "strongest_line_cm-1": 447, "its_intensity_km_per_mol": 3160, "total_intensity_km_per_mol": 5448, "highest_polar_longitudinal_frequency_cm-1": 775, "lines": [{"frequency_cm-1": 78, "symmetry": "Eu (⊥ c)", "relative_intensity": 6, "raman_active": false, "kinetic_energy": "Sr 70%, Hf 25%"}, {"frequency_cm-1": 102, "symmetry": "Eg", "relative_intensity": null, "raman_active": true, "kinetic_energy": "Sr 98%"}, {"frequency_cm-1": 143, "symmetry": "A2u (∥ c)", "relative_intensity": 4, "raman_active": false, "kinetic_energy": "Sr 69%, Hf 23%"}, {"frequency_cm-1": 154, "symmetry": "Eg", "relative_intensity": null, "raman_active": true, "kinetic_energy": "Hf 74%, N 26%"}, {"frequency_cm-1": 167, "symmetry": "A1g", "relative_intensity": null, "raman_active": true, "kinetic_energy": "Sr 98%"}, {"frequency_cm-1": 186, "symmetry": "A1g", "relative_intensity": null, "raman_active": true, "kinetic_energy": "Hf 94%"}, {"frequency_cm-1": 208, "symmetry": "Eu (⊥ c)", "relative_intensity": 11, "raman_active": false, "kinetic_energy": "N 95%"}, {"frequency_cm-1": 247, "symmetry": "Eg", "relative_intensity": null, "raman_active": true, "kinetic_energy": "N 74%, Hf 24%"}, {"frequency_cm-1": 341, "symmetry": "B1g", "relative_intensity": null, "raman_active": true, "kinetic_energy": "N 100%"}, {"frequency_cm-1": 447, "symmetry": "Eu (⊥ c)", "relative_intensity": 100, "raman_active": false, "kinetic_energy": "N 91%", "motion": "stretches Hf–N"}, {"frequency_cm-1": 493, "symmetry": "A2u (∥ c)", "relative_intensity": 14, "raman_active": false, "kinetic_energy": "N 86%"}, {"frequency_cm-1": 653, "symmetry": "A2u (∥ c)", "relative_intensity": 36, "raman_active": false, "kinetic_energy": "N 97%", "motion": "stretches Hf–N"}, {"frequency_cm-1": 660, "symmetry": "Eg", "relative_intensity": null, "raman_active": true, "kinetic_energy": "N 99%", "motion": "stretches Hf–N"}, {"frequency_cm-1": 744, "symmetry": "A1g", "relative_intensity": null, "raman_active": true, "kinetic_energy": "N 95%", "motion": "stretches Hf–N"}]}, "ground_state": {"method": "r²SCAN", "program": "dft", "energy_above_hull_meV_per_atom": 0, "magnetic_order": "none"}, "notes_on_the_results": {"notes": ["The Born charges, as means over directions and each element's atoms, are 2.52 for Sr, 3.94 for Hf and −3.23 for N. A line's dipole needn't follow from the mean Born charges, since their principal values run from −4.46 to −1.68 for N."]}, "run_times": {"this_property": ["r²SCAN DFPT Γ-point phonons, permittivity and Born charges with their ground state (8 atoms, 128 k-points, further k-points of its own for the field's response): 2.0 min on 16 vCPUs (Intel Xeon)."]}}